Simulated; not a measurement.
{"formula": "CoPt5Zn4", "space_group": "P4/mmm", "property": "optical response and colour of a metal", "method": {"name": "r²SCAN", "program": "dft", "known_error": "In our tests on 21 metals, its reflectance near 633 nm missed the measured one by 4 percentage points in the median, but by 19 to 28 in copper, TiN and AuAl₂, and in an earlier test by 38 in VN."}, "notes": ["The spectrum is that of independent particles, without local fields or spin–orbit coupling. The free electrons' damping isn't calculated, but taken as 0.1 eV. The transitions between bands are smeared by 0.1 eV, and their lifetimes, which would smooth peaks and dips, are left out.", "A reflectance is a flat surface's at normal incidence, and the colour is that of its mirror reflection in daylight. They and ε are means over polarisations. The film is free-standing and has that mean ε, and the sunlight is AM1.5G. The sphere is far smaller than the wavelength, and a value for a range is a mean over photon energy.", "These are the figures of the magnetic order that is given, and can change much with that order. The plasma energy and colour can be far off if the moments are false.", "The lowest plasmon is taken as the first energy at which ε₁ rises through zero with an ε₂ under 2, or under 5 if that zero is sharp.", "The remaining notes are on the crystal's structure and ground state.", "r²SCAN puts the magnetic metals Cr, Fe and Co too low in energy beside many of their compounds, so one that has been made can seem unstable, most of all where that element is among its competing phases.", "r²SCAN can give a metal moments that are too large, or that the real one lacks, and can choose the wrong order."], "caution": "The crystal's structure or ground state is in some doubt; see the notes after the results.", "values": {"unscreened_plasma_energy_of_free_electrons_eV": 6.34, "polarisation_of_plasmon_and_onset": "none, as they are those of the mean ε", "lowest_plasmon_eV": null, "interband_onset_eV": null, "reflectance_percent": {"450 nm": 54, "550 nm": 58, "633 nm": 61, "650 nm": 61}, "permittivity_at_633_nm": {"ε1": -6.0, "ε2": 17}, "interband_ε2": {"0.5 eV": 62, "0.75 eV": 38, "1 eV": 27, "1.25 eV": 26, "1.5 eV": 21, "2 eV": 16, "3 eV": 12, "5 eV": 6.4}, "plasmonic_quality_−ε1/ε2_at_633_nm": 0.35, "colour_CIELAB": {"L*": 81, "a*": 0, "b*": 4, "C*": 4}, "sunlight_absorbed_by_an_opaque_piece_percent": 34, "daylight_through_a_10_nm_film_percent": 26, "width_of_hyperbolic_range_eV": 0.0, "absorption_of_a_small_sphere_in_water_um2_per_um3": {"400 to 700 nm": 18, "700 to 1350 nm": 4.8}, "mean_interband_ε2_from_800_to_2500_nm": 33}, "structure": {"cell": {"a": 2.816, "c": 17.664}, "sites": [["Co", "1a", 0, 0, 0], ["Pt", "1d", 0.5, 0.5, 0.5], ["Pt", "2h", 0.5, 0.5, 0.0982], ["Pt", "2h", 0.5, 0.5, 0.2995], ["Zn", "2g", 0, 0, 0.1989], ["Zn", "2g", 0, 0, 0.3997]], "relaxed_in": "r²SCAN", "starting_structure": "a calculated one from the Alexandria database"}, "ground_state": {"method": "r²SCAN", "program": "dft", "energy_above_hull_meV_per_atom": 11, "magnetic_order": "ferromagnetic", "kind_of_order_is_decided_in_this_method": false}, "notes_on_the_results": {"notes": ["The free electrons' plasma energy is 6.34 eV (6.3 across c and 6.4 along c). The mean ε₁ first rises through zero at 5.06 eV, but with an ε₂ of 6.5 that is too damped to count as a plasmon. The mean ε has no plasmon up to 24 eV.", "The mean ε₂ of the transitions between bands is already over 1 at 0.3 eV, the lowest energy that is looked at, so no onset is given.", "At 633 nm, by axis, ε is −2.0 + 19i across c and −14 + 13i along c. Depending on the polarisation, it reflects 55% across c and 72% along c, a contrast of 17 points.", "The absorption of a small sphere of it in water has no strong, clear peak between 0.5 and 5 eV, but rises to 65 μm² per μm³ by 5 eV. The sphere's plasmon needs ε₁ near −3.5 and a small ε₂.", "From 4.95 eV to 5.63 eV, ε₁ is negative for one polarisation and positive for another, and that is the widest of several such stretches. But to count as hyperbolic it has to be larger in size than ε₂ in both, and no such range is 0.05 eV wide. Within that stretch it comes nearest at 5.34 eV, where ε is 0.41 + 6.6i across c and −0.34 + 5.7i along c.", "The remaining notes are on the crystal's structure and ground state.", "The magnetic order is undecided, since the lowest states are too close to rank with confidence."]}, "run_times": {"this_property": ["r²SCAN single point with independent-particle optics (10 atoms, 676 k-points, 74 empty bands, k·p interpolation between the k-points, spin-polarised): 49 min on 16 vCPUs (AMD EPYC)."]}}